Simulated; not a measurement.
{"title": "Bi dissolved in ZrC", "series": ["Bi in conducting carbides, on a metal's site", "Bi in conducting carbides, on a non-metal's site", "Guests in ZrC, on the C site", "Guests in ZrC, on the Zr site"], "method": "Plane-wave PAW DFT in our DFT code, in a neutral periodic cell of the ideal crystal, of fixed size, at 0 K, with no zero-point energy or spin–orbit coupling. The learned potentials PET-MAD-S 1.6 and PET-OMat-S 1.0 proposed starting structures, and give none of the values. r²SCAN relaxed them with quicker settings: a 2×2×2 k-mesh, a smearing of 0.2 eV, coarser grids, larger cores for a host's late metals, and plane waves that fade out around 390 eV. r²SCAN's energies are single points at those structures, on a 5×5×5 mesh (interpolated from a coarser one) with that cutoff at 390 eV and a search for lower electronic and magnetic states, and are extrapolated from a smearing of 0.1 eV to none. PBEsol, RPBE and optB86b-vdW gave single points on the coarse mesh, with spin only where r²SCAN has moments and with those structures stretched to each one's own lattice, and take r²SCAN's correction for the mesh.", "definitions": "A solution energy is that of putting one guest atom in the crystal, and is positive where that costs energy. The guest comes from rhombohedral Bi. A removed host atom goes to a reservoir at either of two limits. Each is where the host meets that pure element (hexagonal close-packed Zr; diamond) or, if that comes first, where the other element's vacancies cost nothing. Each method has its own limits, which are named as in r²SCAN. These are outer bounds, which ignore antisites, the host's other compounds and any that the guest would form. A relaxation volume is by how much the defect would swell a free crystal, from the cell's pressure. The strain energy is roughly what that swelling would take off the solution energy, and hasn't been taken off. A route's highest saddle includes the making of any vacancy, and so is its activation energy in equilibrium, along its easiest direction. Routes and sites that aren't listed aren't compared, and may be lower.", "known_errors": "These solution energies haven't been checked against measurements. In compounds, activation energies were on average 51% off the measured ones, and 9 of 10 were too high. That misses our mark for the values. In tests, a final mesh 1.6 times as dense moved 9 solution energies by 0.03 eV on average (0.9% of their size, and 0.06 eV at most). Cells of twice the size moved 15 solution energies by 0.05 eV on average (1.4% of their size, and 0.19 eV at most). VASP in our DFT code's place moved 9 solution energies by 0.01 eV on average (0.3% of their size, and 0.03 eV at most).", "doubts": ["Some of these results are doubtful; see the notes after them."], "host": {"name": "ZrC", "structure": "rock salt", "space_group": "Fm-3m (225)", "r²SCAN lattice constants, Å": [4.712, 4.712, 4.712], "r²SCAN bulk modulus, GPa": 230, "supercell": "128 sites, at least 13.33 Å from their images", "formation energy, eV per atom": {"r²SCAN": -1.06, "PBEsol": -0.93, "RPBE": -0.92, "optB86b-vdW": -0.99}, "r²SCAN mean Bader charges, e": {"Zr": 2.0, "C": -2.0}, "r²SCAN chemical potentials, in eV from the pure elements'": {"Zr-rich (where C vacancies cost nothing)": {"Zr": -0.98, "C": -1.14}, "C-rich": {"Zr": -2.13, "C": 0.0}}}, "sites": {"on the Zr site": {"solution energy, eV": {"against pure Zr": {"r²SCAN": 7.99, "PBEsol": 7.7, "RPBE": 7.56, "optB86b-vdW": 7.71}, "Zr-rich (where C vacancies cost nothing)": {"r²SCAN": 7.01, "PBEsol": 6.8, "RPBE": 6.6, "optB86b-vdW": 6.92}, "C-rich": {"r²SCAN": 5.86, "PBEsol": 5.83, "RPBE": 5.72, "optB86b-vdW": 5.73}}, "agreement": "r²SCAN, PBEsol, RPBE and optB86b-vdW put its value against pure Zr from 7.56 to 7.99 eV, a spread of 5% of r²SCAN's value.", "in r²SCAN": {"guest's nearest atoms' distances, Å": {"C": [2.46, 2.46, 2.46, 2.46, 2.46, 2.46]}, "guest's Bader charge, e": 1.25, "guest's Bader volume, Å³": 16.8, "guest's moment, μB": 0.0, "relaxation volume, Å³": 7.4, "those distances in the perfect crystal, Å": {"C": [2.36, 2.36, 2.36, 2.36, 2.36, 2.36]}, "guest's distance from the site, Å": 0.0, "largest move of a host atom, Å": 0.1, "strain energy of the fixed cell, eV": 0.02, "atoms around the guest (x y z from it, Å)": "C 0.00 -2.46 0.00; C 0.00 0.00 2.46; C -2.46 0.00 0.00; C 0.00 0.00 -2.46; C 2.46 0.00 0.00; C 0.00 2.46 0.00; Zr 0.00 -2.37 -2.37; Zr -2.37 -2.37 0.00; Zr -2.37 0.00 -2.37; Zr 2.37 0.00 2.37; Zr 0.00 2.37 2.37; Zr 2.37 2.37 0.00; Zr 0.00 -2.37 2.37; Zr -2.37 0.00 2.37; Zr 2.37 0.00 -2.37; Zr 2.37 -2.37 0.00; Zr -2.37 2.37 0.00; Zr 0.00 2.37 -2.37"}}, "on the C site": {"solution energy, eV": {"against pure C": {"r²SCAN": 6.8, "PBEsol": 6.51, "RPBE": 6.72, "optB86b-vdW": 6.68}, "Zr-rich (where C vacancies cost nothing)": {"r²SCAN": 5.65, "PBEsol": 5.55, "RPBE": 5.84, "optB86b-vdW": 5.49}, "C-rich": {"r²SCAN": 6.8, "PBEsol": 6.51, "RPBE": 6.72, "optB86b-vdW": 6.68}}, "agreement": "r²SCAN, PBEsol, RPBE and optB86b-vdW put its value against pure C from 6.51 to 6.80 eV, a spread of 4% of r²SCAN's value.", "in r²SCAN": {"guest's nearest atoms' distances, Å": {"Zr": [2.63, 2.63, 2.63, 2.63, 2.63, 2.63], "C": [3.37, 3.37, 3.37, 3.37, 3.37, 3.37, 3.37, 3.37, 3.37, 3.37, 3.37, 3.37]}, "guest's Bader charge, e": -0.89, "guest's Bader volume, Å³": 23.3, "guest's moment, μB": 0.0, "relaxation volume, Å³": 24.1, "those distances in the perfect crystal, Å": {"Zr": [2.36, 2.36, 2.36, 2.36, 2.36, 2.36]}, "guest's distance from the site, Å": 0.0, "largest move of a host atom, Å": 0.27, "strain energy of the fixed cell, eV": 0.25, "atoms around the guest (x y z from it, Å)": "Zr 0.00 0.00 -2.63; Zr 0.00 2.63 0.00; Zr -2.63 0.00 0.00; Zr 2.63 0.00 0.00; Zr 0.00 0.00 2.63; Zr 0.00 -2.63 0.00; C 0.00 -2.38 2.38; C 0.00 -2.38 -2.38; C 2.38 -2.38 0.00; C 2.38 0.00 -2.38; C -2.38 0.00 -2.38; C 0.00 2.38 2.38; C -2.38 0.00 2.38; C 2.38 2.38 0.00; C -2.38 -2.38 0.00; C -2.38 2.38 0.00; C 2.38 0.00 2.38; C 0.00 2.38 -2.38"}}}, "compared": {"Zr-rich (where C vacancies cost nothing)": {"lowest of these sites": {"r²SCAN": "C site", "PBEsol": "C site", "RPBE": "C site", "optB86b-vdW": "C site"}, "each route's highest saddle over the guest on its lowest site, or in a pair with a vacancy where that lies lower, eV": {"by Zr vacancies": {"r²SCAN": 10.11, "PBEsol": 10.05, "RPBE": 8.57, "optB86b-vdW": 10.55}, "by C vacancies": {"r²SCAN": 3.65, "PBEsol": 3.57, "RPBE": 3.31, "optB86b-vdW": 3.63}}, "such a pair's depth under the lowest site, with its vacancy paid for and with no clusters, eV": {"on C sites": {"r²SCAN": 0.23, "PBEsol": 0.23, "RPBE": 0.22, "optB86b-vdW": 0.22}}, "lowest of these routes": {"r²SCAN": "by C vacancies", "PBEsol": "by C vacancies", "RPBE": "by C vacancies", "optB86b-vdW": "by C vacancies"}}, "C-rich": {"lowest of these sites": {"r²SCAN": "Zr site", "PBEsol": "Zr site", "RPBE": "Zr site", "optB86b-vdW": "Zr site"}, "each route's highest saddle over the guest on its lowest site, eV": {"by Zr vacancies": {"r²SCAN": 7.38, "PBEsol": 7.6, "RPBE": 6.72, "optB86b-vdW": 7.72}, "by C vacancies": {"r²SCAN": 5.5, "PBEsol": 5.0, "RPBE": 4.96, "optB86b-vdW": 5.55}}, "lowest of these routes": {"r²SCAN": "by C vacancies", "PBEsol": "by C vacancies", "RPBE": "by C vacancies", "optB86b-vdW": "by C vacancies"}}}, "notes_on_the_results": {"doubts": ["The route by Zr vacancies has doubts, which its own record lists."]}, "run_times": ["r²SCAN relaxation of the perfect supercell, in our DFT code (128 atoms): 56 s on 16 vCPUs (AMD EPYC).", "r²SCAN single points at the full cutoff, on the fine mesh with a search for lower electronic states, and on the coarse mesh, in our DFT code (128 atoms): 667 s on 16 vCPUs (AMD EPYC).", "single points in PBEsol, RPBE, optB86b-vdW, in our DFT code (128 atoms): 83 s on 8 vCPUs (AMD EPYC).", "relaxations of a reference crystal or molecule in each functional, in our DFT code, 8 runs (2 to 8 atoms): 4 to 50 s each on 8 vCPUs (AMD EPYC, Intel Xeon 6975P-C).", "a search for single sites' forms with the learned potential PET-OMat-S 1.0, which only proposes structures, 2 runs (128 atoms): 42 to 55 s each on 4 vCPUs (Intel Xeon).", "r²SCAN relaxations of one site, in our DFT code, 2 runs (128 atoms): 78 to 98 s each on 8 vCPUs (AMD EPYC 9755).", "r²SCAN single points at the full cutoff, on the fine mesh with a search for lower electronic states, and on the coarse mesh, in our DFT code, 2 runs (128 atoms): 26 to 28 s each on one H100.", "single points in PBEsol, RPBE, optB86b-vdW, in our DFT code, 2 runs (128 atoms): 10 s each on one H100."]}